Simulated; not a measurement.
{"formula": "AcI2F", "space_group": "R3m", "property": "band gap", "method": {"name": "HSE06, without phonons or spin–orbit coupling, but for the values that name the coupling", "program": "dft"}, "notes": ["The change that spin–orbit coupling makes to the gap is from HSE06 made self-consistent with it.", "Coordinates of k are in the reciprocal axes of the conventional cell."], "structure": {"cell": {"a": 4.422, "c": 23.801}, "sites": [["Ac", "3a", 0, 0, 0], ["I", "3a", 0, 0, 0.238], ["I", "3a", 0, 0, 0.4287], ["F", "3a", 0, 0, 0.6667]], "relaxed_in": "r²SCAN+rVV10", "starting_structure": "a calculated one from the Alexandria database"}, "values": {"band_gap_eV": 4.28, "gap_type": "indirect", "valence_top_at": "Γ", "conduction_bottom_at": "zone-boundary point k = (0, 0, 1.5)", "least_direct_gap_eV": 4.36, "least_direct_gap_at": "Γ", "band_gap_with_spin_orbit_eV": 3.88, "least_direct_gap_with_spin_orbit_eV": 3.96}, "ground_state": {"method": "r²SCAN+rVV10", "program": "dft", "energy_above_hull_meV_per_atom": 0, "band_gap_eV": 3.76, "band_gap_with_spin_orbit_eV": 3.42, "magnetic_order": "none"}, "notes_on_the_results": {"notes": ["The remaining notes are on the crystal's structure and ground state.", "The crystal's relaxation began in space group Cm with 4 atoms in the primitive cell, and ended within 0.03 Å of the higher symmetry of space group R3m."], "on_the_method": {"known_error": "In our tests on ten ionic halides to which it gave 4 to 6 eV, HSE06 was 1.1 to 2.6 eV narrower than the measured band gap."}}, "run_times": {"this_property": ["HSE06 single point with band energies, 2 runs (4 atoms): 11 s (30 k-points, bands at 1 k-point) and 25 s (50 k-points, bands at 4 k-points) on 16 vCPUs (Intel Xeon).", "HSE06+SOC single point with band energies (4 atoms, 30 k-points, bands at 1 k-point): 84 s on 32 vCPUs (Intel Xeon).", "Together these used 54 vCPU-minutes."]}}